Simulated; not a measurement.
{"formula": "La3Ni3Ir", "space_group": "Cmcm", "property": "electric field gradients and quadrupole couplings", "method": {"name": "r²SCAN", "program": "our DFT code", "known_error": "These runs use's own PAW data, which differ from the ground state's."}, "notes": ["The gradients are for atoms at rest. Vzz is the tensor's principal value of largest size. A coupling is the size of eQVzz/h, for the isotope's tabulated quadrupole moment Q (Stone, IAEA, INDC(NDS)-0833, 2021). A site's number counts its element's sites in the structure's order.", "Spin–orbit coupling is left out, which can move the gradients at and beside Ir. In our tests it moved some heavy elements' by next to nothing, and Bi's in Bi₂Se₃ by over half."], "caution": "Some of these results are doubtful; see the notes after them.", "values": {"sites": {"La1": {"Vzz_1e21_V_per_m2": 10.4, "asymmetry": 0.75, "isotope": "139La", "quadrupole_coupling_size_MHz": 52.0, "highest_NQR_line_MHz": 10.5}, "La2": {"Vzz_1e21_V_per_m2": 13.9, "asymmetry": 0.46, "isotope": "139La", "quadrupole_coupling_size_MHz": 69.5, "highest_NQR_line_MHz": 14.6}, "Ni1": {"Vzz_1e21_V_per_m2": -6.69, "asymmetry": 0.23, "isotope": "61Ni", "quadrupole_coupling_size_MHz": 26.2, "highest_NQR_line_MHz": 13.2}, "Ni2": {"Vzz_1e21_V_per_m2": 3.59, "asymmetry": 0.17, "isotope": "61Ni", "quadrupole_coupling_size_MHz": 14.1, "highest_NQR_line_MHz": 7.07}, "Ir": {"Vzz_1e21_V_per_m2": 32.5, "asymmetry": 0.79, "Vzz_axis": "towards a neighbouring La", "isotope": "191Ir", "quadrupole_coupling_size_MHz": 641, "highest_NQR_line_MHz": 352}}}, "structure": {"cell": {"a": 4.438, "b": 9.494, "c": 13.727}, "sites": [["La", "4c", 0, 0.0372, 0.25], ["La", "8f", 0, 0.261, 0.5982], ["Ni", "4c", 0, 0.3412, 0.25], ["Ni", "8f", 0, 0.45, 0.0856], ["Ir", "4a", 0, 0, 0]], "relaxed_in": "r²SCAN", "starting_structure": "a calculated one from the Alexandria database"}, "ground_state": {"method": "r²SCAN", "program": "our DFT code", "energy_above_hull_meV_per_atom": 55, "magnetic_order": "none"}, "notes_on_the_results": {"notes": ["By Löwdin's projections in our DFT code, Ir's d orbitals hold 8.10 electrons, and dxy + dx²−y² − (dxz + dyz)/2 − dz² is −0.07, with z along the axis of Vzz. These counts move charge from anions to cations, so they compare only between sites with like neighbours, and to about 0.03 electron. A positive imbalance makes Vzz more positive, but uneven p orbitals, which aren't counted, often outweigh it.", "The gradient at Ir is less sure than the known error says.", "The gradient at Ni1 and Ni2 is less sure than the known error says. In our repeats of gradients over 0.3 × 10²¹ V/m² that passed our other checks, our DFT code's and VASP's sizes differed by over a quarter at 17 of 48 sites of Ni, against 4% of the sites of most other elements.", "At La1, La2, Ni1 and Ni2, a coarser mesh of k-points may change the gradient by up to a quarter, or by 0.04 × 10²¹ V/m² where it is small."]}, "run_times": {"this_property": ["Our DFT code, r²SCAN single point with electric field gradients (14 atoms, 768 k-points): 3.6 min on 4 vCPUs (Intel Xeon).", "Our DFT code, r²SCAN single point with electric field gradients on a coarser k-mesh as a check (14 atoms, 324 k-points): 1.8 min on 4 vCPUs (Intel Xeon).", "Our DFT code, r²SCAN single point (14 atoms, 324 k-points): 34 s on 16 vCPUs (Intel Xeon).", "Together these used 31 vCPU-minutes."]}}